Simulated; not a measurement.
{"formula": "La2PdPt", "space_group": "Amm2", "property": "surface energy and work function", "of": {"face": "(0 1 1)", "terminations": ["Pt, with La at 1.03 Å beneath it as cut", "Pd, with La at 1.04 Å beneath it as cut"]}, "method": {"name": "r²SCAN on a slab", "program": "dft", "known_error": "In our r²SCAN tests, work functions were 0.2 eV too low on average and up to 0.7 (37 faces of 16 crystals), and five elements' mean surface energies within 21% of measurement; compounds' are untested."}, "notes": ["The surface stress is rough: in our test on one face of a metal, it went from 0.8 to 1.9 N/m with the mesh and the thickness.", "The cut breaks 14.8 La–La (3.97 to 3.98 Å), 11.1 La–Pd (3.08 to 3.18 Å), 11.1 La–Pt (3.08 to 3.20 Å) and 7.4 Pd–Pt (3.04 Å) bonds per nm², for the two new faces together.", "The slab's two sides differ, so its energy and stress are their means, and any pair of numbers is in the order of the terminations.", "The slab is bare and stoichiometric. A learned potential (PET-OMat) chose its cut and starting positions, from which r²SCAN relaxed it, with its middle held. A reconstruction may have been missed, and no other thickness was tried.", "The values leave out spin–orbit coupling."], "structure": {"cell": {"a": 4.595, "b": 3.984, "c": 11.11}, "sites": [["La", "2a", 0, 0, 0], ["La", "2b", 0.5, 0, 0.2697], ["Pd", "2a", 0, 0, 0.7237], ["Pt", "2b", 0.5, 0, 0.5447]], "relaxed_in": "r²SCAN", "starting_structure": "a calculated one from the Open Quantum Materials Database", "slab": {"atoms": 16, "thickness_A": 15.0, "surface_cell": {"a": 4.59, "b": 5.9, "gamma": 90.0}}}, "values": {"mean_surface_energy_J_per_m2": 1.06, "work_function_eV": [3.58, 3.58], "mean_tensile_surface_stress_averaged_over_directions_N_per_m": 0.6, "outer_atoms_move_out_from_slab_middle_A": [{"Pt": -0.36}, {"Pd": -0.3}]}, "ground_state": {"method": "r²SCAN", "program": "dft", "energy_above_hull_meV_per_atom": 0, "magnetic_order": "none"}, "notes_on_the_results": {"notes": ["Another cut of this face gives 1.12 J/m², as the mean of its two sides."]}, "run_times": {"this_property": ["The learned potential PET-OMat, first guess at the structure, which DFT may not use (4 atoms): 11 s on 4 vCPUs (AMD EPYC).", "The learned potential PET-OMat, screening and relaxations of candidate slabs, 3 runs (at most 112 atoms): from 22 s (1 face) to 1.9 min (13 faces) on 16 vCPUs (AMD EPYC), summing to 2.7 min.", "r²SCAN relaxation in a fixed cell, 4 runs (cell with vacuum): from 27 s to 63 s (both of those: 16 atoms, 56 k-points, 5 steps) on 16 vCPUs, summing to 2.8 min.", "r²SCAN single point, 4 runs (cell with vacuum): from 32 s (12 atoms, 168 k-points) to 84 s (16 atoms, 120 k-points) on 16 vCPUs (Intel Xeon), summing to 3.7 min.", "r²SCAN single point, 3 runs (4 atoms): from 79 s (2,940 k-points) to 1.8 min (2,160 k-points) on 4 vCPUs (Intel Xeon), summing to 4.8 min.", "Together these used 2.8 vCPU-hours.", "These runs were for 4 cuts of its faces together."]}}